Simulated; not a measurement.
{"formula": "BaB2O4", "space_group": "R-3c", "property": "Seebeck coefficient against doping and temperature", "of": {"carriers": "electrons"}, "method": {"name": "Boltzmann equation at a constant relaxation time, on r²SCAN's bands with spin–orbit coupling", "program": "The DFT code and BoltzTraP2 26.3.1", "known_error": "In our only tests with gaps over 1 eV in r²SCAN, on three oxides and TiCoSb, whose gaps reach 2.2 eV, it fell short of all 14 measured coefficients, typically by a third. Our checks add no k-points between the lines that a note describes, so a value can occasionally be off by several times what they show, above all where many bands cross near an edge, as in a supercell."}, "notes": ["Each mass is that of one parabolic band with as many electrons and the same conductivity or Seebeck coefficient.", "The values without an axis are for grains of all orientations side by side.", "While one sign of carrier conducts, the coefficient depends on how the relaxation time changes with energy, and not on its length. The second set of values has scattering in proportion to the density of states, which in doped crystals missed measurements by more, nearly always falling short, and sometimes had the wrong sign.", "The highest power factor is sought among the dopings of 10¹⁷ to 10²¹ per cm³ that give the coefficient the carriers' own sign, and leave the Fermi level within 0.5 eV of the gap.", "Doping only moves the Fermi level in the static crystal's bands, which is crude at 10²¹ per cm³. Phonon drag and polarons are left out, and whether the crystal can be so doped or so heated isn't calculated.", "The remaining notes are on the crystal's structure and ground state.", "A real form can lie above another if it is made at high pressure or temperature. DFT can also misrank two forms, as r²SCAN puts rutile above anatase, and hcp Co above bcc.", "The gap in r²SCAN is typically 20 to 30% too narrow, by our tests."], "structure": {"cell": {"a": 7.247, "c": 39.425}, "sites": [["Ba", "6a", 0, 0, 0.25], ["Ba", "12c", 0, 0, 0.1506], ["B", "36f", 0.0347, 0.2115, 0.4621], ["O", "36f", 0.0098, 0.2704, 0.7974], ["O", "36f", 0.0333, 0.2051, 0.5388]], "relaxed_in": "r²SCAN", "starting_structure": "a measured one from the Crystallography Open Database"}, "values": {"net_doping_per_cm3": [1e+18, 1e+19, 1e+20, 1e+21], "seebeck_coefficient_microvolt_per_K": {"300 K": [-428, -236, -81, null], "600 K": [-519, -323, -144, null], "900 K": [-573, -375, -188, -50]}, "seebeck_coefficient_with_scattering_by_density_of_states_microvolt_per_K": {"300 K": [-382, -192, -53, null], "600 K": [-470, -275, -102, null], "900 K": [-521, -324, -140, -10]}, "seebeck_coefficient_by_axis_microvolt_per_K": {"a": {"300 K": [-428, -236, -81, null], "600 K": [-519, -323, -143, null], "900 K": [-572, -375, -188, -51]}, "c": {"300 K": [-428, -236, -81, null], "600 K": [-519, -323, null, null], "900 K": [-573, -376, -188, null]}}, "conductivity_over_relaxation_time_1e18_per_ohm_m_s": {"300 K": [0.046, 0.46, 4.5, null], "600 K": [0.045, 0.45, 4.3, null], "900 K": [0.043, 0.43, 4.2, 32]}, "conductivity_over_relaxation_time_by_axis_1e18_per_ohm_m_s": {"a": {"300 K": [0.04, 0.4, 3.9, null], "600 K": [0.039, 0.39, 3.8, null], "900 K": [0.037, 0.37, 3.6, 28]}, "c": {"300 K": [0.059, 0.58, 5.6, null], "600 K": [0.056, 0.56, 5.5, null], "900 K": [0.054, 0.54, 5.3, null]}}, "fermi_level_above_the_conduction_band_bottom_eV": {"300 K": [-0.06, 0.0, 0.12, null], "600 K": [-0.18, -0.06, 0.1, null], "900 K": [-0.32, -0.14, 0.07, 0.5]}, "conductivity_mass_in_electron_masses": {"300 K": [0.61, 0.61, 0.63, null], "600 K": [0.63, 0.63, 0.65, null], "900 K": [0.66, 0.66, 0.68, 0.88]}, "seebeck_mass_in_electron_masses": {"300 K": [0.6, 0.6, 0.61, null], "600 K": [0.61, 0.61, 0.62, null], "900 K": [0.62, 0.62, 0.62, 0.56]}, "highest_power_factor_over_relaxation_time_1e10_W_per_m_K2_s": {"300 K": 3.3, "600 K": 8.9, "900 K": 16}, "doping_at_that_power_factor_per_cm3": {"300 K": 4e+19, "600 K": 1e+20, "900 K": 2e+20}, "seebeck_coefficient_at_that_power_factor_microvolt_per_K": {"300 K": -129, "600 K": -134, "900 K": -142}, "gap_of_these_bands_eV": 5.07}, "ground_state": {"method": "r²SCAN", "program": "dft", "energy_above_hull_meV_per_atom": 8, "magnetic_order": "none"}, "notes_on_the_results": {"notes": ["The bands have a gap of 5.07 eV, against a gap of 5.07 eV without spin–orbit coupling.", "The sums count the calculated bands' states within 1.2 eV of the band edges, with BoltzTraP2's limit on the Fermi function's argument (fd._FD_XMAX) set to 60. For the second set, our script finds the mean squared velocity at each energy in bins of 0.005 meV, on up to eight randomly shifted k-meshes.", "BoltzTraP2 interpolated the bands from 131 k-points that symmetry leaves distinct, and misses further points near the edges by about 2 meV. The crystal's lattice planes lie up to 13.1 Å apart, so each k-point near a band edge was put on a line of 12 across the zone, at right angles to those planes. As a check, the sums were repeated with lines of half as many, and with a Fourier series that is smoother from one line to the next, each time with other random shifts. That changes the given tables of Seebeck coefficients and conductivities by 5% or less, with a coefficient's size taken as at least 86 μV/K and at most 500. Any that it changes by over 5%, or doesn't give, is null, as is an axis's coefficient wherever its conductivity is. So is any mass or power factor that rests on one, or itself changes by over 10%, or whose best doping isn't settled.", "A Seebeck coefficient is also null where the Fermi level would lie over 0.5 eV beyond the gap, which wasn't calculated.", "The remaining notes are on the crystal's structure and ground state.", "The crystal lies 8 meV per atom above another structure of this formula, one from our own calculations in space group P2_1/c."]}, "run_times": {"this_property": ["r²SCAN+SOC single point with band energies, 3 runs (42 atoms, 25 k-points): from 17 s (bands at 8 k-points) to 77 s (bands at 64 k-points) on 16 vCPUs (AMD EPYC), summing to 2.0 min.", "r²SCAN+SOC single point with band energies (42 atoms, 25 k-points, bands at 89 k-points): 1.8 min on 16 vCPUs (Intel Xeon).", "BoltzTraP2, band interpolation and Boltzmann transport, 3 runs (42 atoms, 23 bands): from 27 s (131 irreducible k-points) to 39 s (77 irreducible k-points) on 4 vCPUs (AMD EPYC), summing to 1.7 min.", "Together these used 68 vCPU-minutes."]}}